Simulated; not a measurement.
{"formula": "Ca2PtZn2", "space_group": "C2/c", "property": "plasma frequency and Fermi velocity", "method": {"name": "r²SCAN", "program": "The DFT code and BoltzTraP2 26.3.1", "known_error": "In our tests on 28 metals, its plasma frequencies missed the measured ones by 13% in the median and were mostly too high, most of all in the magnets Fe and FeSn, at 1.7 and 2.6 times the measured."}, "notes": ["BoltzTraP2 interpolated the bands from 2076 irreducible k-points. The sums over the Fermi surface are at 300 K, without spin–orbit coupling. The plasma frequency is Drude's, unscreened. All electrons are taken to have one mean free path λ, which isn't calculated. Correlations that make electrons heavier are left out."], "values": {"plasma_frequency_eV": 3.23, "rms_fermi_velocity_1e5_m_per_s": 4.6, "resistivity_times_mean_free_path_1e-16_ohm_m2": 24.4, "lowest_plasma_frequency_eV": 2.93, "highest_plasma_frequency_eV": 3.65, "resistivity_times_mean_free_path_along_best_axis_1e-16_ohm_m2": 21.7, "resistivity_times_mean_free_path_along_worst_axis_1e-16_ohm_m2": 27.1}, "structure": {"cell": {"a": 9.976, "b": 5.854, "c": 7.643, "beta": 104.48}, "sites": [["Ca", "8f", 0.1531, 0.108, 0.1488], ["Pt", "4e", 0, 0.6706, 0.25], ["Zn", "8f", 0.1186, 0.3846, 0.4933]], "relaxed_in": "r²SCAN", "starting_structure": "a calculated one from the Alexandria database"}, "ground_state": {"method": "r²SCAN", "program": "dft", "energy_above_hull_meV_per_atom": 42, "magnetic_order": "none"}, "notes_on_the_results": {"notes": ["The plasma frequency is 3.65 eV at 5° from c, 3.06 along b and 2.93 at 5° from the normal to the bc plane, with a root mean square of 3.23. On their own k-mesh, these sums have 0.41 states per eV and atom at the Fermi level.", "The resistivity times λ is 21.7 × 10⁻¹⁶ Ω m² at 5° from the normal to the ab plane, 25.1 along b and 27.1 at 5° from a, with a harmonic mean of 24.4.", "The remaining notes are on the crystal's structure and ground state.", "Another structure of this formula, one from Alexandria in space group C2/m, lies 17 meV per atom below the crystal."]}, "run_times": {"this_property": ["r²SCAN single point with band energies, 8 runs (10 atoms, 200 k-points): from 12 s (bands at 277 k-points) to 33 s (bands at 1,038 k-points) on 16 vCPUs (AMD EPYC), summing to 2.9 min.", "BoltzTraP2, band interpolation and Boltzmann transport, 4 runs (10 atoms): from 3 s (4 bands, 114 irreducible k-points) to 20 s (5 bands, 2,076 irreducible k-points) on 4 vCPUs (Intel Xeon), summing to 32 s.", "Together these used 48 vCPU-minutes."]}}